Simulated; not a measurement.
{"formula": "NaOH·4H2O", "space_group": "C2", "property": "Bader charges", "method": {"name": "r²SCAN+rVV10, with Bader's analysis of the density", "program": "our DFT code", "known_error": "In our tests on over 100 crystals, our DFT code's and VASP's mean charges of an element differed by 0.01 e in the median, and by about 0.3 e at most, in perchlorates, where our DFT code's match a calculation with all the electrons."}, "notes": ["Sites are numbered by element in the order of the structure's list, and are given only where an element's atoms differ by 0.05 e or more.", "A Bader charge is not an oxidation state: in a salt it's usually smaller, and in an alloy it also counts how the atoms share the space.", "Our own script averages the atoms' charges, and gives any maximum of the density on a bond between two like atoms of a non-metal or metalloid to those atoms.", "The remaining notes are on the crystal's structure and ground state.", "The gap in r²SCAN+rVV10 is typically 20 to 30% too narrow, by our tests."], "values": {"mean_charges_e": {"Na": 0.89, "O": -1.3, "H": 0.62}, "charges_of_unlike_sites_e": {"H1": 0.63, "H2": 0.63, "H3": 0.62, "H4": 0.62, "H5": 0.63, "H6": 0.63, "H7": 0.57, "H8": 0.63, "H9": 0.64}, "mean_basin_volumes_Å3": {"Na": 9.1, "O": 19.1, "H": 1.7}}, "structure": {"cell": {"a": 15.179, "b": 4.043, "c": 9.282, "beta": 116.62}, "sites": [["Na", "4c", 0.0455, 0, 0.3588], ["O", "4c", 0.0217, 0.5013, 0.2115], ["O", "4c", 0.1088, 0.0015, 0.6421], ["O", "4c", 0.1496, 0.5027, 0.0712], ["O", "4c", 0.2084, 0.0054, 0.4018], ["O", "4c", 0.2246, 0.5015, 0.8226], ["H", "4c", 0.0417, 0.5022, 0.886], ["H", "4c", 0.0712, 0.5002, 0.1703], ["H", "4c", 0.1487, 0.194, 0.7029], ["H", "4c", 0.1486, 0.8092, 0.7033], ["H", "4c", 0.1943, 0.3055, 0.1096], ["H", "4c", 0.1946, 0.6995, 0.1097], ["H", "4c", 0.1989, 0.502, 0.9013], ["H", "4c", 0.2331, 0.0064, 0.321], ["H", "4c", 0.2405, 0.1964, 0.4739]], "relaxed_in": "r²SCAN+rVV10", "starting_structure": "a calculated one from the Materials Project"}, "ground_state": {"method": "r²SCAN+rVV10", "program": "our DFT code", "energy_above_hull_meV_per_atom": 0, "magnetic_order": "none"}, "notes_on_the_results": {"notes": ["The basins leave out 6% of the cell, where the density is under 0.001 electrons per bohr³."]}, "run_times": {"this_property": ["Our DFT code, r²SCAN+rVV10 single point with Bader charges (30 atoms, 160 k-points): 15 s on 16 vCPUs (Intel Xeon)."]}}